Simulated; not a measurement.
{"formula": "BiCrO4Cl", "space_group": "C2/m", "property": "spin–orbit splittings at the band edges", "method": {"name": "r²SCAN with spin–orbit coupling", "program": "dft", "known_error": "In our tests on 11 semiconductors with no atom heavier than tellurium, r²SCAN's split-off energies were typically 5% under the measured ones (in Carrier and Wei, arXiv:cond-mat/0403409), while its gaps are usually too narrow, and its spin splittings have had only one test against measurement (Sakano et al., arXiv:1205.3005)."}, "notes": ["The bands, and so the gap, were made self-consistent with spin–orbit coupling, with no atom moved.", "The crystal has an inversion, which with time reversal keeps every level twofold, so no band's spins are split.", "Coordinates of k are in the reciprocal axes of the conventional cell.", "The remaining notes are on the crystal's structure and ground state.", "With spin–orbit coupling a gap in r²SCAN is usually too narrow, so it needn't be nearer the real one than the gap without."], "values": {"r²SCAN_gap_without_the_coupling_eV": 2.33, "r²SCAN_gap_with_the_coupling_eV": 2.22, "valence_top_at": "near k = (0.11, 0.03, 0.28)", "conduction_bottom_at": "zone-boundary point k = (1, 0, 0)", "valence_spin_splitting_meV": 0, "valence_spin_splitting_coefficient_α_eV_Å": 0, "conduction_spin_splitting_meV": 0, "conduction_spin_splitting_coefficient_α_eV_Å": 0}, "structure": {"cell": {"a": 10.165, "b": 7.238, "c": 6.764, "beta": 105}, "sites": [["Bi", "4i", 0.216, 0, 0.1339], ["Cr", "4i", 0.3609, 0, 0.7282], ["Cl", "4i", 0.0176, 0, 0.7607], ["O", "4i", 0.2779, 0, 0.4867], ["O", "4i", 0.4782, 0, 0.2494], ["O", "8j", 0.1835, 0.319, 0.1507]], "relaxed_in": "r²SCAN", "starting_structure": "a calculated one from the Alexandria database"}, "ground_state": {"method": "r²SCAN", "program": "dft", "energy_above_hull_meV_per_atom": 0, "magnetic_order": "none"}, "notes_on_the_results": {"notes": ["Without the coupling, neither edge is a threefold level that lies clear of the other bands, so no split-off energy is given.", "The remaining notes are on the crystal's structure and ground state.", "Without spin–orbit coupling, a wide gap in r²SCAN of an oxide of Bi is typically within about 10% of the measured edge of absorption."]}, "run_times": {"this_property": ["r²SCAN+SOC single point with band energies (14 atoms, 48 k-points, with a search for the band edges over many further k-points): 9 s on 16 vCPUs (AMD EPYC)."]}}